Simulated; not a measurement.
{"formula": "La2Pd4SnSi3", "space_group": "P-4m2", "property": "Mössbauer parameters", "of": {"nucleus": "119Sn"}, "method": {"name": "r²SCAN", "program": "dft", "known_error": "In our tests its isomer shifts missed 27 measured ones by 0.12 mm/s on average, and its splittings were typically a quarter off, and too large for tin(II)."}, "notes": ["The parameters are for atoms at rest. Velocities are for the γ ray of 23.87 keV. The splitting has the sign of eQVzz, for the excited level's tabulated quadrupole moment Q of −132 mb (Stone, IAEA, INDC(NDS)-0833, 2021).", "The isomer shift is against CaSnO₃ or SnO₂, from the density at the nucleus by a straight line that is fitted to the measured shifts of 27 sites. How well it ranks similar crystals hasn't been tested.", "Spin–orbit coupling is left out, which can move the gradients at and beside Sn. In our tests it moved some heavy elements' by next to nothing, and Bi's in Bi₂Se₃ by over half."], "values": {"sites": {"Sn": {"isomer_shift_mm_per_s": 1.76, "quadrupole_splitting_mm_per_s": 1.5, "Vzz_1e21_V_per_m2": -18.1, "asymmetry": 0, "Vzz_axis": "along c"}}}, "structure": {"cell": {"a": 4.334, "c": 10.341}, "sites": [["La", "2g", 0, 0.5, 0.2421], ["Pd", "1a", 0, 0, 0], ["Pd", "1b", 0.5, 0.5, 0], ["Pd", "2g", 0, 0.5, 0.6441], ["Sn", "1c", 0.5, 0.5, 0.5], ["Si", "1d", 0, 0, 0.5], ["Si", "2g", 0, 0.5, 0.8801]], "relaxed_in": "r²SCAN", "starting_structure": "a calculated one from the Alexandria database"}, "ground_state": {"method": "r²SCAN", "program": "dft", "energy_above_hull_meV_per_atom": 47, "magnetic_order": "none"}, "notes_on_the_results": {"notes": ["By Löwdin's projections, Sn's valence shell holds 1.34 s and 2.76 p electrons, of which the p orbital along the axis of Vzz holds 1.07 electrons, and the two across it 0.84 each on average. These counts move charge from anions to cations, so they compare only between sites with like neighbours, and to about 0.03 electron. In our tests such counts followed large changes of a gradient, but not always those of about 10%. In a few test crystals an s electron was worth about +3.6 mm/s of shift, and a p electron −0.4."]}, "run_times": {"this_property": ["r²SCAN single point with electric field gradients (10 atoms, 2,000 k-points): 25 s on 16 vCPUs (AMD EPYC).", "r²SCAN single point with electric field gradients (10 atoms, 968 k-points): 44 s on 4 vCPUs (AMD EPYC).", "r²SCAN single point (10 atoms, 432 k-points): 33 s on 4 vCPUs (AMD EPYC).", "Together these used 12 vCPU-minutes."]}}